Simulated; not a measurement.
{"formula": "Rb3LaBr6", "space_group": "P2_1/c", "property": "Bader charges", "method": {"name": "r²SCAN+rVV10, with Bader's analysis of the density", "program": "our DFT code", "known_error": "In our tests on over 100 crystals, our DFT code's and VASP's mean charges of an element differed by 0.01 e in the median, and by about 0.3 e at most, in perchlorates, where our DFT code's match a calculation with all the electrons."}, "notes": ["A Bader charge is not an oxidation state: in a salt it's usually smaller, and in an alloy it also counts how the atoms share the space.", "Our own script averages the atoms' charges, and gives any maximum of the density on a bond between two like atoms of a non-metal or metalloid to those atoms.", "The remaining notes are on the crystal's structure and ground state.", "The gap of a halide in r²SCAN+rVV10 is typically 25 to 35% too narrow, by our tests."], "values": {"mean_charges_e": {"Rb": 0.85, "La": 2.02, "Br": -0.76}, "mean_basin_volumes_Å3": {"Rb": 29.5, "La": 21.6, "Br": 46.1}}, "structure": {"cell": {"a": 7.918, "b": 8.779, "c": 13.469, "beta": 122.23}, "sites": [["Rb", "2a", 0, 0, 0], ["Rb", "4e", 0.2041, 0.0892, 0.7427], ["La", "2d", 0.5, 0, 0.5], ["Br", "4e", 0.1411, 0.1704, 0.4452], ["Br", "4e", 0.2636, 0.7163, 0.4212], ["Br", "4e", 0.4086, 0.0632, 0.2626]], "relaxed_in": "r²SCAN+rVV10", "starting_structure": "a calculated one from the Alexandria database"}, "ground_state": {"method": "r²SCAN+rVV10", "program": "our DFT code", "energy_above_hull_meV_per_atom": 47, "magnetic_order": "none"}, "notes_on_the_results": {"notes": ["The basins leave out 2% of the cell, where the density is under 0.001 electrons per bohr³.", "The remaining notes are on the crystal's structure and ground state.", "Another structure of this formula, one from the Materials Project in space group P2_1/c too but with its atoms arranged differently, lies 11 meV per atom below the crystal."]}, "run_times": {"this_property": ["Our DFT code, r²SCAN+rVV10 single point with Bader charges (20 atoms, 60 k-points): 35 s on 16 vCPUs (Intel Xeon)."]}}